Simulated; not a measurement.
{"formula": "CaNi3Zn2", "space_group": "P6/mmm", "property": "Bader charges", "method": {"name": "r²SCAN, with Bader's analysis of the density", "program": "our DFT code", "known_error": "In our tests on over 100 crystals, our DFT code's and VASP's mean charges of an element differed by 0.01 e in the median, and by about 0.3 e at most, in perchlorates, where our DFT code's match a calculation with all the electrons."}, "notes": ["A Bader charge is not an oxidation state: in a salt it's usually smaller, and in an alloy it also counts how the atoms share the space.", "Our own script averages the atoms' charges, and gives any maximum of the density on a bond between two like atoms of a non-metal or metalloid to those atoms.", "Electrons between the atoms, as in an electride, count as an atom's unless the density has a maximum there."], "structure": {"cell": {"a": 5.115, "c": 3.851}, "sites": [["Ca", "1a", 0, 0, 0], ["Ni", "3g", 0.5, 0, 0.5], ["Zn", "2c", "1/3", "2/3", 0]], "relaxed_in": "r²SCAN", "starting_structure": "a calculated one from the Open Quantum Materials Database"}, "values": {"mean_charges_e": {"Ca": 1.37, "Ni": -0.42, "Zn": -0.05}, "mean_basin_volumes_Å3": {"Ca": 13.1, "Ni": 15.5, "Zn": 13.8}}, "ground_state": {"method": "r²SCAN", "program": "our DFT code", "energy_above_hull_meV_per_atom": 0, "magnetic_order": "none"}, "run_times": {"this_property": ["Our DFT code, r²SCAN single point with Bader charges (6 atoms, 1,300 k-points): 20 s on 4 vCPUs (AMD EPYC)."]}}